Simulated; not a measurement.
{"formula": "ZrTiO4", "space_group": "P2/c", "property": "Seebeck coefficient against doping and temperature", "of": {"carriers": "electrons"}, "method": {"name": "Boltzmann equation at a constant relaxation time, on r²SCAN's bands with spin–orbit coupling", "program": "The DFT code and BoltzTraP2 26.3.1"}, "notes": ["BoltzTraP2 interpolated the bands from 312 k-points that symmetry leaves distinct, and misses further points near the edges by about 2 meV.", "Each mass is that of one parabolic band with as many electrons and the same conductivity or Seebeck coefficient.", "The values without an axis are for grains of all orientations side by side. In so low a symmetry the axes are the conductivity's principal ones, which are found anew at each doping and temperature.", "While one sign of carrier conducts, the coefficient depends on how the relaxation time changes with energy, and not on its length. The second set of values has scattering in proportion to the density of states, which in doped crystals missed measurements by more, nearly always falling short, and sometimes had the wrong sign.", "Doping only moves the Fermi level in the static crystal's bands, which is crude at 10²¹ per cm³. Phonon drag and polarons are left out, and whether the crystal can be so doped or so heated isn't calculated.", "The remaining notes are on the crystal's structure and ground state.", "In a wide-gap oxide of Ti, V, Nb, Ta, Mo or W, the gap in r²SCAN is typically 0 to 15% below the measured edge of absorption, by our tests."], "caution": "Some of these results are doubtful; see the notes after them.", "structure": {"cell": {"a": 4.901, "b": 5.186, "c": 5.047, "beta": 97.34}, "sites": [["Zr", "2e", 0, 0.237, 0.25], ["Ti", "2f", 0.5, 0.6948, 0.25], ["O", "4g", 0.239, 0.0776, 0.5915], ["O", "4g", 0.2558, 0.4355, 0.9941]], "relaxed_in": "r²SCAN", "starting_structure": "a calculated one from the Alexandria database"}, "values": {"net_doping_per_cm3": [1e+18, 1e+19, 1e+20, 1e+21], "seebeck_coefficient_microvolt_per_K": {"300 K": [-680, -482, -288, -128], "600 K": [-781, -583, -385, -197], "900 K": [-825, -627, -429, -234]}, "seebeck_coefficient_with_scattering_by_density_of_states_microvolt_per_K": {"300 K": [-608, -410, -217, -60], "600 K": [-709, -511, -314, -132], "900 K": [-767, -568, -371, -180]}, "seebeck_coefficient_by_axis_microvolt_per_K": {"best conducting": {"300 K": [-682, -484, -290, -128], "600 K": [-781, -583, -386, -197], "900 K": [-823, -625, -426, -231]}, "second": {"300 K": [-690, -492, -298, -142], "600 K": [-793, -595, -398, -209], "900 K": [-837, -639, -440, -245]}, "third": {"300 K": [-660, -462, -268, -100], "600 K": [-753, -555, -358, -171], "900 K": [-805, -607, -409, -216]}}, "conductivity_over_relaxation_time_1e18_per_ohm_m_s": {"300 K": [0.011, 0.11, 1.1, 9.4], "600 K": [0.0085, 0.085, 0.84, 7.7], "900 K": [0.0066, 0.065, 0.65, 6.1]}, "conductivity_over_relaxation_time_by_axis_1e18_per_ohm_m_s": {"best conducting": {"300 K": [0.018, 0.18, 1.8, 16], "600 K": [0.014, 0.14, 1.4, 13], "900 K": [0.011, 0.11, 1.1, 10]}, "second": {"300 K": [0.0094, 0.094, 0.93, 8.4], "600 K": [0.0078, 0.078, 0.78, 7.3], "900 K": [0.0064, 0.064, 0.64, 6.1]}, "third": {"300 K": [0.006, 0.059, 0.57, 4.2], "600 K": [0.0036, 0.036, 0.36, 3.0], "900 K": [0.0025, 0.025, 0.25, 2.2]}}, "fermi_level_above_the_conduction_band_bottom_eV": {"300 K": [-0.14, -0.08, -0.02, 0.07], "600 K": [-0.35, -0.23, -0.11, 0.03], "900 K": [-0.58, -0.4, -0.22, -0.03]}, "conductivity_mass_in_electron_masses": {"300 K": [2.5, 2.5, 2.6, 3.0], "600 K": [3.3, 3.3, 3.4, 3.7], "900 K": [4.3, 4.3, 4.3, 4.6]}, "seebeck_mass_in_electron_masses": {"300 K": [4.2, 4.3, 4.3, 4.9], "600 K": [4.6, 4.6, 4.6, 4.7], "900 K": [4.4, 4.4, 4.3, 4.3]}, "highest_power_factor_over_relaxation_time_1e10_W_per_m_K2_s": {"300 K": 15, "600 K": 30, "900 K": 33}, "doping_at_that_power_factor_per_cm3": {"300 K": 1e+21, "600 K": 1e+21, "900 K": 1e+21}, "seebeck_coefficient_at_that_power_factor_microvolt_per_K": {"300 K": -128, "600 K": -197, "900 K": -234}, "gap_of_these_bands_eV": 3.48}, "ground_state": {"method": "r²SCAN", "program": "dft", "energy_above_hull_meV_per_atom": 5, "magnetic_order": "none"}, "notes_on_the_results": {"notes": ["The bands have a gap of 3.48 eV, against a gap of 3.49 eV without spin–orbit coupling.", "Within 0.3 eV of their bottom, the conduction bands have minima at a point near k = (0.4, 0.5, 0.4) (2 valleys). Here k is in the reciprocal axes of the conventional cell. Valleys with a barrier of under 15 meV between them count as one.", "The highest power factor is sought among the dopings of 10¹⁷ to 10²¹ per cm³ that give the coefficient the carriers' own sign, and leave the Fermi level within 0.5 eV of the gap. At 300, 600 and 900 K it is still rising at one of those limits."], "on_the_method": {"known_error": "In our only tests with gaps over 1 eV in r²SCAN, on three oxides and TiCoSb, whose gaps reach 2.2 eV, it fell short of all 14 measured coefficients, typically by a third."}}, "run_times": {"this_property": ["r²SCAN+SOC single point with band energies, 3 runs (12 atoms, 90 k-points): from 11 s (bands at 36 k-points) to 27 s (bands at 223 k-points) on 16 vCPUs (AMD EPYC), summing to 54 s.", "BoltzTraP2, band interpolation and Boltzmann transport (12 atoms, 14 bands, 312 irreducible k-points): 8 s on 4 vCPUs (AMD EPYC).", "BoltzTraP2, band interpolation and search for valleys (12 atoms, 14 bands, 312 irreducible k-points): 4 s on 4 vCPUs (AMD EPYC).", "Together these used 15 vCPU-minutes."]}}